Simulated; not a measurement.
{"formula": "HfS2", "space_group": "Fd-3m", "property": "point defect", "of": {"defect": "interstitial S"}, "method": {"name": "HSE06 supercell at one k-point, with the atoms held where r²SCAN left them after a search in PBEsol, and corrected for its size", "program": "VASP 6.6.1, with our DFT code for the band gap and the permittivities, and pydefect 0.10.1 for the correction"}, "notes": ["Charges from 0 to −2 were calculated, in a supercell of 48 atoms whose images lie 10.4 Å apart. There, at one mean-value k-point, away from Γ, VASP relaxed eleven defect structures with PBEsol, and then, with r²SCAN, the best at each charge that the defect held. A relaxation stops, often at its first step in the second functional, once it is predicted to gain under 4 meV more in the first or 8 meV in the second, and that gain is counted. One that runs out of steps may have up to 50 meV left. The size correction (after Kumagai and Oba) uses a static permittivity of 34.", "Only the nearest neighbours are listed, so longer bonds may be left out."], "structure": {"origin_choice": 2, "cell": {"a": 10.359}, "sites": [["Hf", "16c", 0, 0, 0], ["S", "32e", 0.246, 0.246, 0.246]], "relaxed_in": "r²SCAN", "starting_structure": "a calculated one from the Alexandria database"}, "values": {"host_band_gap_eV": 1.43, "stable_charges": [0], "further_charges_may_be_stable": true, "transition_levels": []}, "ground_state": {"method": "r²SCAN", "program": "our DFT code", "energy_above_hull_meV_per_atom": 9, "magnetic_order": "none"}, "notes_on_the_results": {"notes": ["VASP then ran HSE06 on one of the defect's structures and on the perfect cell, with the atoms held. Those are the states that were stable in r²SCAN or might become so, and the hybrid hasn't tested any other charge. The valence-band top is the perfect cell's highest level, moved by r²SCAN's step from its k-point to the true top, and the gap of 1.4 eV is HSE06's by our DFT code. These values leave out spin–orbit coupling, which narrows the ground state's gap by 0.05 eV.", "The defect is neutral at every Fermi level, with no level found in the gap. No positive state was found to be stable in the gap. No negative state was found to be stable in the gap.", "Counting from the valence-band top, the study from r²SCAN's energies, in the same gap, has no level in the gap.", "At a charge of 0, it has 1 S at 2.07 Å, and one S atom has moved 1.1 Å away from it.", "No run was made at a positive charge, since the search stops where PBEsol shows no level of the defect's own for more holes, so such a state isn't ruled out.", "The remaining notes are on the crystal's structure and ground state.", "The crystal lies 9 meV per atom above another structure of this formula, one from the Materials Project in space group P-3m1.", "At its size, the gap in r²SCAN is typically 20 to 40% too narrow, by our tests, and can be under half the real one."], "on_the_method": {"known_error": "This sort of defect wasn't checked systematically, but donors' levels deeper than 0.1 eV were 0.3 eV from measured ones on average, and anion vacancies' 0.5 eV."}}, "run_times": {"this_property": ["Our DFT code, HSE06 single point (12 atoms, 4×4×4 k-mesh): 33 s on 16 vCPUs (AMD EPYC).", "Our DFT code, r²SCAN single point with band energies (12 atoms, 4×4×4 k-mesh, bands at 4 k-points): 11 s on 4 vCPUs (AMD EPYC).", "Our DFT code, r²SCAN DFPT Γ-point phonons, permittivity and Born charges with their ground state (12 atoms, 5×5×5 k-mesh, further k-points of its own for the field's response): 56 s on 16 vCPUs (AMD EPYC).", "pydefect, finite-size charge corrections, 6 runs: 2 to 3 s each on 4 vCPUs (AMD EPYC), summing to 13 s.", "Its runs, timed or not, include those on the perfect crystal, and the semilocal search for the defect's structures."]}}